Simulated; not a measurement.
{"formula": "Y2Au2Al3", "space_group": "C2/m", "property": "orbital make-up of the electronic states", "method": {"name": "r²SCAN, with Löwdin's projections of the states", "program": "our DFT code", "known_error": "In our tests on 61 crystals, our DFT code and VASP agreed within 0.05 eV on a centre and 1 point on a share nine times in ten, but another choice of orbitals often changes a share by 10 to 60% of itself, and typically moves a centre by 0.1 eV, or by 0.3 for an early metal's d and 0.7 for a metal's p."}, "notes": ["Our DFT code projects the states on free atoms' orbitals, made orthogonal by Löwdin's method, and our own script averages over energy, so counts and shares are approximate.", "A shell's centre is the mean energy of the middle 80% of its filled states, over all its element's atoms, and its marks are the means around their 10% and 90% points. Its count includes its share of the bonds, so a formally empty shell has one too.", "Energies are from the Fermi level, and states are counted down to −12 eV, or −17 for Y 4d and Al 3p. A shell may have gaps between its marks, so its centre is a mean and needn't be a level. Weight in a distant band can pull a mark far out, and the centre too.", "Densities of states are of both spins, and are converged to about 5%, except beside narrow peaks and in dips. Those at the Fermi level are averaged over about 0.1 eV, so beside a steep edge they take in its tail.", "The rest of the states lies in shells that aren't named, such as most elements' outer s, or in no orbital, as between the atoms. Most metals' empty p shells aren't projected on, so their neighbours' counts and shares take in part of that weight.", "The d shell of Y is wide enough to take in part of the neighbours' states, so its weight in the filled states and at the Fermi level can be too high.", "These states are calculated without spin–orbit coupling, which would split Au 5d."], "values": {"filled_shells": {"Y 4d": {"electrons_per_atom": 2.1, "centre_eV": -2.23, "lower_mark_eV": -6.3, "upper_mark_eV": -0.3}, "Au 5d": {"electrons_per_atom": 9.5, "centre_eV": -5.56, "lower_mark_eV": -6.4, "upper_mark_eV": -4.4}, "Al 3p": {"electrons_per_atom": 2.4, "centre_eV": -3.11, "lower_mark_eV": -7.0, "upper_mark_eV": -0.6}}, "states_at_the_fermi_level_per_eV_per_atom": 0.3, "mean_states_per_eV_per_atom_in_ranges_from_the_fermi_level": {"−1.5 to 0 eV": 0.53, "−0.3 to 0 eV": 0.37, "0 to 0.3 eV": 0.33, "0 to 1.5 eV": 0.43}, "shares_at_the_fermi_level_percent": {"Y 4d": 48, "Al 3p": 34, "Au 5d": 6, "the rest": 12}, "states_at_the_fermi_level_per_eV_per_atom_of_its_element": {"Y 4d": 0.5, "Au 5d": 0.065, "Al 3p": 0.24}}, "structure": {"cell": {"a": 10.528, "b": 4.316, "c": 6.824, "beta": 114.91}, "sites": [["Y", "4i", 0.3524, 0, 0.219], ["Au", "4i", 0.3512, 0, 0.7615], ["Al", "2a", 0, 0, 0], ["Al", "4i", 0.1055, 0, 0.4312]], "relaxed_in": "r²SCAN", "starting_structure": "a calculated one from the Alexandria database"}, "ground_state": {"method": "r²SCAN", "program": "our DFT code", "energy_above_hull_meV_per_atom": 45, "magnetic_order": "none"}, "notes_on_the_results": {"notes": ["Within 1.5 eV of the Fermi level the density of states, per eV and atom and averaged over about 0.1 eV, is highest (0.72) at −0.85 eV. It stays above half of that from −2.03 to −0.12 eV, which reaches beyond those 1.5 eV. Within 1.5 eV of the Fermi level it is lowest (0.29) at +0.05 eV."]}, "run_times": {"this_property": ["Our DFT code, r²SCAN single point with density of states (7 atoms, 486 k-points, 3,179-point k-mesh for the density of states): 25 s on 16 vCPUs (AMD EPYC)."]}}